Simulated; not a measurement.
{"formula": "YNiAl3", "space_group": "Pnma", "property": "surface energy and work function", "of": {"face": "(0 0 1)", "termination": "Y, with Al at 0.79 Å beneath it as cut"}, "method": {"name": "r²SCAN on a slab", "program": "dft", "known_error": "In our r²SCAN tests, work functions were 0.2 eV too low on average and up to 0.7 (37 faces of 16 crystals), and five elements' mean surface energies within 21% of measurement; compounds' are untested."}, "notes": ["The slab has no spin, so any moment that Ni would take up at the face is left out.", "The surface stress is rough: in our test on one face of a metal, it went from 0.8 to 1.9 N/m with the mesh and the thickness.", "The cut parts a slightly buckled plane of atoms, and a face that ends in the whole plane can have very different values.", "The slab is bare and stoichiometric. A learned potential (PET-OMat) chose its cut and starting positions, from which r²SCAN relaxed it. A reconstruction may have been missed, and no other thickness was tried."], "values": {"surface_energy_J_per_m2": 1.8, "work_function_eV": 2.91, "tensile_surface_stress_averaged_over_directions_N_per_m": 0.7, "outer_atoms_move_out_from_slab_middle_A": {"Y": -0.27}}, "structure": {"cell": {"a": 8.12, "b": 4.03, "c": 10.603}, "sites": [["Y", "4c", 0.186, 0.25, 0.0084], ["Ni", "4c", 0.1067, 0.25, 0.3572], ["Al", "4c", 0.0543, 0.25, 0.5833], ["Al", "4c", 0.3563, 0.25, 0.7229], ["Al", "4c", 0.3847, 0.25, 0.2836]], "relaxed_in": "r²SCAN", "starting_structure": "a calculated one from the Materials Project", "slab": {"atoms": 20, "thickness_A": 10.6, "surface_cell": {"a": 4.03, "b": 8.12, "gamma": 90.0}}}, "ground_state": {"method": "r²SCAN", "program": "dft", "energy_above_hull_meV_per_atom": 0, "magnetic_order": "none"}, "notes_on_the_results": {"notes": ["The cut breaks 30.6 Y–Al (3.14 to 3.63 Å), 12.2 Y–Ni (3.08 Å), 6.1 Al–Al (2.82 Å), 6.1 Ni–Al (2.43 Å) and 6.1 Y–Y (3.64 Å) bonds per nm², for the two new faces together."]}, "run_times": {"this_property": ["The learned potential PET-OMat, first guess at the structure, which DFT may not use (20 atoms): 9 s on 4 vCPUs (AMD EPYC).", "The learned potential PET-OMat, screening and relaxations of candidate slabs, 3 runs (at most 112 atoms): from 31 s (1 face) to 2.0 min (14 faces) on 16 vCPUs (Intel Xeon), summing to 3.2 min.", "r²SCAN relaxation in a fixed cell, 4 runs (cell with vacuum): from 65 s (20 atoms, 45 k-points, 5 steps) to 5.0 min (40 atoms, 36 k-points, 5 steps) on 16 vCPUs (AMD EPYC), summing to 13 min.", "r²SCAN single point, 7 runs: from 23 s (20 atoms, 98 k-points, cell with vacuum) to 2.2 min (40 atoms, 84 k-points, cell with vacuum) on 16 vCPUs, summing to 6.6 min.", "Together these used 6.2 vCPU-hours.", "These runs were for 4 cuts of its faces together."]}}